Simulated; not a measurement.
{"formula": "BaSnS2", "space_group": "P2_1/c", "property": "the gap in a hybrid made for molecules, with unscreened exchange at long range", "method": {"name": "a long-range corrected hybrid, starting from the crystal as relaxed in r²SCAN+rVV10", "program": "dft", "settings": {"hybrid": "LC-wPBE"}, "run_in": "LC-ωPBE", "as_run": ["The DFT code calculated the crystal as relaxed in r²SCAN+rVV10, with no atom moved, in LC-ωPBE, which has no exact exchange at short range and 100% at long range, on PBE."], "in_general": "CAM-B3LYP (Yanai et al., 2004) and LC-ωPBE (Vydrov and Scuseria, 2006) lack a crystal's screening. Spin–orbit coupling and zero-point motion are left out. Allowing for those, in our tests CAM-B3LYP's gaps were 1 to 3 eV too wide in semiconductors and main-group oxides, and LC-ωPBE's 4 to 5, reaching 5 and 7 with partly filled d shells. CAM-B3LYP was within about 1 eV in alkali halides and alkaline-earth fluorides. The DFT code gives the levels and the moments. Our own scripts find the band edges, taking levels between the k-mesh's points from a like hybrid of shorter range."}, "notes": ["The DFT code calculated the crystal as relaxed in r²SCAN+rVV10, with no atom moved, in LC-ωPBE, which has no exact exchange at short range and 100% at long range, on PBE."], "structure": {"cell": {"a": 6.102, "b": 12.155, "c": 6.262, "beta": 97.26}, "sites": [["Ba", "4e", 0.063, 0.1188, 0.2594], ["Sn", "4e", 0.4527, 0.6317, 0.6979], ["S", "4e", 0.1311, 0.125, 0.7669], ["S", "4e", 0.4221, 0.6605, 0.1061]], "relaxed_in": "r²SCAN+rVV10", "starting_structure": "a measured one from the Crystallography Open Database"}, "values": {"band_gap_by_LC-ωPBE_in_eV": 6.67}, "notes_on_the_results": {"notes": ["Band gap (LC-ωPBE): 6.67 eV, indirect, from a point near k = (0.46, 0, −0.36) to the zone-boundary point k = (0.5, 0, 0). The least direct gap is 6.87 eV, at the zone-boundary point k = (0.5, 0, 0). r²SCAN+rVV10's own gap is 2.02 eV, and its least direct gap is 2.16 eV. Here k is in the reciprocal axes of the conventional cell."]}, "run_times": {"this_calculation": ["LC-ωPBE single point (16 atoms, 20 k-points): 2.6 min on 16 vCPUs (Intel Xeon).", "The DFT code, double-range-separated hybrid single point with band energies (16 atoms, 20 k-points, bands at 7 k-points): 3.0 min on 16 vCPUs (AMD EPYC).", "Together these used 89 vCPU-minutes."]}}